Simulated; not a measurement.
{"material": "amorphous Al₀.₇Ta₀.₃O₁.₈ on GaN", "family": "amorphous insulators on GaN and silicon carbide", "design": {"channel": "GaN", "host": "Al", "guest": "Ta", "share": 0.3, "nitrogen": 0}, "what": "one periodic stack of amorphous Al₀.₇Ta₀.₃O₁.₈ and GaN(0001), with two interfaces", "formula": "Al28Ga120Ta12H18N120O81", "method": "Quenched from the melt with the learned potential PET-MAD, and partly relaxed in r²SCAN with the channel's inner planes held. The barriers use this stack's line-up, HSE06 edges for the channel, and dielectric-dependent PBE0 edges for the vibrating glass. The channel is two mirrored halves, whose backs are capped with hydrogen and face each other across a gap.", "check_against_measurements": {"summary": "Barriers for holes were compared with 18 photoemission values from three groups, mostly of simple oxides on GaN. A change of insulator within one group's values was 0.63 eV off, against 1.03 eV for predicting no change, but among the metal oxides alone it was hardly better than predicting no change. Barriers for electrons failed the same check (1.6 eV off, no better than no change), and oxynitrides, the interface's own dipole and the other properties are unchecked.", "properties": {"barrier for holes": {"bar": "missed, with an error in a change of 0.63 eV, where 0.5 was allowed and predicting no change gives 1.03", "least_change_taken_as_resolved": "0.65 eV"}}, "failed": {"barrier for electrons": "an error in a change of 1.63 eV, against a bar of 0.50 and 1.60 for predicting no change"}}, "known_limit": "Against 12 measured cases on GaN and SiC, ten of this method's conduction edges were within about 0.8 eV, as often high as low. MgO's was about 3 eV too low, and that of an oxide of Al and Ti 1.5 eV too high. So a change in the barrier for electrons between insulators was no better than predicting none.", "caveats": ["By our own rule, a cell is partly crystallised if its cations' strongest Bragg peak is over half a perfect crystal's. Glassy ones have 0.15 to 0.4 of it, and some lie between.", "The hybrid's gaps of these glasses can miss those of real films by about 2 eV either way. Silica's is 9.9 eV against a measured 8.9 (Afanas'ev and Stesmans, 2000), and MgO's barriers on GaN are 2.3 eV for holes and 0.1 for electrons, against a measured 1.2 and 2.8 (Supardan and colleagues, 2019)."], "against_photoemission": "This very pair wasn't compared. In the check's Al₂O₃ on GaN, the insulator's conduction edge over the channel's valence edge is 0.13 eV above the median of 3 series of measurements (whose values span 0.8 eV), and the barrier for holes is within 0.1 eV of the median of 2 series of measurements (whose values span 0.8 eV). This design may miss by another amount.", "quench_ps": 13.8, "partly_crystallised": false, "strongest_bragg_peak_of_the_cations": 0.286, "barriers_ev": {"electrons": 2.163, "holes": 1.326}, "r2scan_gap_at_one_k_point_ev": 2.302, "largest_force_left_ev_angstrom": 0.073, "structure_from_learned_potential": {"lattice_angstrom": [[9.567, 5.524, 0.0], [-9.567, 5.524, 0.0], [0.0, 0.0, 45.451]], "sites_fractional": [["Ga", 0.9838, 0.4908, 0.6192], ["Ga", 0.1576, 0.8249, 0.618], ["Ga", 0.9967, 0.9992, 0.6172], ["Ga", 0.1591, 0.3296, 0.6145], ["Ga", 0.3206, 0.6589, 0.6175], ["Ga", 0.3245, 0.1622, 0.6153], ["Ga", 0.4912, 0.4987, 0.6151], ["Ga", 0.6629, 0.8258, 0.6171], ["Ga", 0.4952, 0.9993, 0.6156], ["Ga", 0.6524, 0.3272, 0.6161], ["Ga", 0.8256, 0.6589, 0.6183], ["Ga", 0.8265, 0.1611, 0.6174], ["N", 0.154, 0.6557, 0.6031], ["N", 0.3252, 0.994, 0.6031], ["N", 0.1586, 0.1622, 0.6015], ["N", 0.3256, 0.498, 0.6018], ["N", 0.4937, 0.8276, 0.605], ["N", 0.4887, 0.331, 0.6017], ["N", 0.6618, 0.6617, 0.6024], ["N", 0.8269, 0.9955, 0.6034], ["N", 0.6635, 0.1651, 0.6027], ["N", 0.8235, 0.4942, 0.6029], ["N", 0.9914, 0.8291, 0.6045], ["N", 0.9905, 0.329, 0.6035], ["Ga", 0.1646, 0.6646, 0.5605], ["Ga", 0.3318, 0.9989, 0.5601], ["Ga", 0.1656, 0.1659, 0.5594], ["Ga", 0.3326, 0.5002, 0.5595], ["Ga", 0.4993, 0.8321, 0.5607], ["Ga", 0.4989, 0.3333, 0.5595], ["Ga", 0.6668, 0.6661, 0.5599], ["Ga", 0.8329, 0.9998, 0.5604], ["Ga", 0.667, 0.167, 0.5599], ["Ga", 0.8328, 0.4998, 0.5604], ["Ga", 0.9988, 0.8326, 0.5609], ["Ga", 0.9985, 0.3335, 0.5604], ["N", 0.0, 0.5, 0.5461], ["N", 0.1667, 0.8333, 0.5461], ["N", 0.0, 0.0, 0.5461], ["N", 0.1667, 0.3333, 0.5461], ["N", 0.3333, 0.6667, 0.5461], ["N", 0.3333, 0.1667, 0.5461], ["N", 0.5, 0.5, 0.5461], ["N", 0.6667, 0.8333, 0.5461], ["N", 0.5, 0.0, 0.5461], ["N", 0.6667, 0.3333, 0.5461], ["N", 0.8333, 0.6667, 0.5461], ["N", 0.8333, 0.1667, 0.5461], ["Ga", 0.0, 0.5, 0.503], ["Ga", 0.1667, 0.8333, 0.503], ["Ga", 0.0, 0.0, 0.503], ["Ga", 0.1667, 0.3333, 0.503], ["Ga", 0.3333, 0.6667, 0.503], ["Ga", 0.3333, 0.1667, 0.503], ["Ga", 0.5, 0.5, 0.503], ["Ga", 0.6667, 0.8333, 0.503], ["Ga", 0.5, 0.0, 0.503], ["Ga", 0.6667, 0.3333, 0.503], ["Ga", 0.8333, 0.6667, 0.503], ["Ga", 0.8333, 0.1667, 0.503], ["N", 0.1667, 0.6667, 0.4889], ["N", 0.3333, 1.0, 0.4889], ["N", 0.1667, 0.1667, 0.4889], ["N", 0.3333, 0.5, 0.4889], ["N", 0.5, 0.8333, 0.4889], ["N", 0.5, 0.3333, 0.4889], ["N", 0.6667, 0.6667, 0.4889], ["N", 0.8333, 1.0, 0.4889], ["N", 0.6667, 0.1667, 0.4889], ["N", 0.8333, 0.5, 0.4889], ["N", 0.0, 0.8333, 0.4889], ["N", 1.0, 0.3333, 0.4889], ["Ga", 0.1667, 0.6667, 0.4459], ["Ga", 0.3333, 1.0, 0.4459], ["Ga", 0.1667, 0.1667, 0.4459], ["Ga", 0.3333, 0.5, 0.4459], ["Ga", 0.5, 0.8333, 0.4459], ["Ga", 0.5, 0.3333, 0.4459], ["Ga", 0.6667, 0.6667, 0.4459], ["Ga", 0.8333, 1.0, 0.4459], ["Ga", 0.6667, 0.1667, 0.4459], ["Ga", 0.8333, 0.5, 0.4459], ["Ga", 0.0, 0.8333, 0.4459], ["Ga", 1.0, 0.3333, 0.4459], ["N", 0.0, 0.5, 0.4318], ["N", 0.1667, 0.8333, 0.4318], ["N", 0.0, 0.0, 0.4318], ["N", 0.1667, 0.3333, 0.4318], ["N", 0.3333, 0.6667, 0.4318], ["N", 0.3333, 0.1667, 0.4318], ["N", 0.5, 0.5, 0.4318], ["N", 0.6667, 0.8333, 0.4318], ["N", 0.5, 0.0, 0.4318], ["N", 0.6667, 0.3333, 0.4318], ["N", 0.8333, 0.6667, 0.4318], ["N", 0.8333, 0.1667, 0.4318], ["Ga", 0.0, 0.5, 0.3887], ["Ga", 0.1667, 0.8333, 0.3887], ["Ga", 0.0, 0.0, 0.3887], ["Ga", 0.1667, 0.3333, 0.3887], ["Ga", 0.3333, 0.6667, 0.3887], ["Ga", 0.3333, 0.1667, 0.3887], ["Ga", 0.5, 0.5, 0.3887], ["Ga", 0.6667, 0.8333, 0.3887], ["Ga", 0.5, 0.0, 0.3887], ["Ga", 0.6667, 0.3333, 0.3887], ["Ga", 0.8333, 0.6667, 0.3887], ["Ga", 0.8333, 0.1667, 0.3887], ["N", 0.1667, 0.6667, 0.3747], ["N", 0.3333, 1.0, 0.3747], ["N", 0.1667, 0.1667, 0.3747], ["N", 0.3333, 0.5, 0.3747], ["N", 0.5, 0.8333, 0.3747], ["N", 0.5, 0.3333, 0.3747], ["N", 0.6667, 0.6667, 0.3747], ["N", 0.8333, 1.0, 0.3747], ["N", 0.6667, 0.1667, 0.3747], ["N", 0.8333, 0.5, 0.3747], ["N", 0.0, 0.8333, 0.3747], ["N", 1.0, 0.3333, 0.3747], ["H", 0.3333, 1.0, 0.3522], ["H", 0.1667, 0.1667, 0.3522], ["H", 0.3333, 0.5, 0.3522], ["H", 0.5, 0.8333, 0.3522], ["H", 0.6667, 0.6667, 0.3522], ["H", 0.6667, 0.1667, 0.3522], ["H", 0.8333, 0.5, 0.3522], ["H", 0.0, 0.8333, 0.3522], ["H", 1.0, 0.3333, 0.3522], ["Ga", 0.0109, 0.505, 0.9978], ["Ga", 0.17, 0.8392, 0.9971], ["Ga", 0.0064, 0.0018, 0.0011], ["Ga", 0.169, 0.3329, 0.0003], ["Ga", 0.3313, 0.667, 0.0053], ["Ga", 0.3404, 0.1712, 0.0001], ["Ga", 0.5122, 0.5041, 0.9973], ["Ga", 0.6723, 0.8371, 0.9992], ["Ga", 0.506, 0.0049, 0.0002], ["Ga", 0.6718, 0.334, 0.0022], ["Ga", 0.8419, 0.6688, 0.0016], ["Ga", 0.8404, 0.1683, 0.0007], ["N", 0.1707, 0.6756, 0.0148], ["N", 0.3395, 0.0035, 0.0138], ["N", 0.1743, 0.1694, 0.015], ["N", 0.3407, 0.5025, 0.0119], ["N", 0.5017, 0.8345, 0.0135], ["N", 0.5045, 0.3377, 0.0145], ["N", 0.6724, 0.6711, 0.0135], ["N", 0.8378, 0.0002, 0.0147], ["N", 0.6735, 0.1676, 0.0149], ["N", 0.8417, 0.4994, 0.0144], ["N", 0.0052, 0.8356, 0.0148], ["N", 0.0048, 0.3365, 0.0144], ["Ga", 0.1655, 0.6681, 0.0575], ["Ga", 0.3334, 1.0, 0.0565], ["Ga", 0.1678, 0.1666, 0.0573], ["Ga", 0.3345, 0.4988, 0.0569], ["Ga", 0.5014, 0.8348, 0.0573], ["Ga", 0.4999, 0.3337, 0.0571], ["Ga", 0.6674, 0.6673, 0.0566], ["Ga", 0.8341, 1.0, 0.0571], ["Ga", 0.6678, 0.1667, 0.0574], ["Ga", 0.8351, 0.4998, 0.0571], ["Ga", 0.0013, 0.834, 0.0572], ["Ga", 0.0003, 0.3341, 0.0569], ["N", 0.0, 0.5, 0.0712], ["N", 0.1667, 0.8333, 0.0712], ["N", 0.0, 0.0, 0.0712], ["N", 0.1667, 0.3333, 0.0712], ["N", 0.3333, 0.6667, 0.0712], ["N", 0.3333, 0.1667, 0.0712], ["N", 0.5, 0.5, 0.0712], ["N", 0.6667, 0.8333, 0.0712], ["N", 0.5, 0.0, 0.0712], ["N", 0.6667, 0.3333, 0.0712], ["N", 0.8333, 0.6667, 0.0712], ["N", 0.8333, 0.1667, 0.0712], ["Ga", 0.0, 0.5, 0.1143], ["Ga", 0.1667, 0.8333, 0.1143], ["Ga", 0.0, 0.0, 0.1143], ["Ga", 0.1667, 0.3333, 0.1143], ["Ga", 0.3333, 0.6667, 0.1143], ["Ga", 0.3333, 0.1667, 0.1143], ["Ga", 0.5, 0.5, 0.1143], ["Ga", 0.6667, 0.8333, 0.1143], ["Ga", 0.5, 0.0, 0.1143], ["Ga", 0.6667, 0.3333, 0.1143], ["Ga", 0.8333, 0.6667, 0.1143], ["Ga", 0.8333, 0.1667, 0.1143], ["N", 0.1667, 0.6667, 0.1284], ["N", 0.3333, 1.0, 0.1284], ["N", 0.1667, 0.1667, 0.1284], ["N", 0.3333, 0.5, 0.1284], ["N", 0.5, 0.8333, 0.1284], ["N", 0.5, 0.3333, 0.1284], ["N", 0.6667, 0.6667, 0.1284], ["N", 0.8333, 1.0, 0.1284], ["N", 0.6667, 0.1667, 0.1284], ["N", 0.8333, 0.5, 0.1284], ["N", 0.0, 0.8333, 0.1284], ["N", 1.0, 0.3333, 0.1284], ["Ga", 0.1667, 0.6667, 0.1714], ["Ga", 0.3333, 1.0, 0.1714], ["Ga", 0.1667, 0.1667, 0.1714], ["Ga", 0.3333, 0.5, 0.1714], ["Ga", 0.5, 0.8333, 0.1714], ["Ga", 0.5, 0.3333, 0.1714], ["Ga", 0.6667, 0.6667, 0.1714], ["Ga", 0.8333, 1.0, 0.1714], ["Ga", 0.6667, 0.1667, 0.1714], ["Ga", 0.8333, 0.5, 0.1714], ["Ga", 0.0, 0.8333, 0.1714], ["Ga", 1.0, 0.3333, 0.1714], ["N", 0.0, 0.5, 0.1855], ["N", 0.1667, 0.8333, 0.1855], ["N", 0.0, 0.0, 0.1855], ["N", 0.1667, 0.3333, 0.1855], ["N", 0.3333, 0.6667, 0.1855], ["N", 0.3333, 0.1667, 0.1855], ["N", 0.5, 0.5, 0.1855], ["N", 0.6667, 0.8333, 0.1855], ["N", 0.5, 0.0, 0.1855], ["N", 0.6667, 0.3333, 0.1855], ["N", 0.8333, 0.6667, 0.1855], ["N", 0.8333, 0.1667, 0.1855], ["Ga", 0.0, 0.5, 0.2286], ["Ga", 0.1667, 0.8333, 0.2286], ["Ga", 0.0, 0.0, 0.2286], ["Ga", 0.1667, 0.3333, 0.2286], ["Ga", 0.3333, 0.6667, 0.2286], ["Ga", 0.3333, 0.1667, 0.2286], ["Ga", 0.5, 0.5, 0.2286], ["Ga", 0.6667, 0.8333, 0.2286], ["Ga", 0.5, 0.0, 0.2286], ["Ga", 0.6667, 0.3333, 0.2286], ["Ga", 0.8333, 0.6667, 0.2286], ["Ga", 0.8333, 0.1667, 0.2286], ["N", 0.1667, 0.6667, 0.2427], ["N", 0.3333, 1.0, 0.2427], ["N", 0.1667, 0.1667, 0.2427], ["N", 0.3333, 0.5, 0.2427], ["N", 0.5, 0.8333, 0.2427], ["N", 0.5, 0.3333, 0.2427], ["N", 0.6667, 0.6667, 0.2427], ["N", 0.8333, 1.0, 0.2427], ["N", 0.6667, 0.1667, 0.2427], ["N", 0.8333, 0.5, 0.2427], ["N", 0.0, 0.8333, 0.2427], ["N", 1.0, 0.3333, 0.2427], ["H", 0.3333, 1.0, 0.2651], ["H", 0.1667, 0.1667, 0.2651], ["H", 0.3333, 0.5, 0.2651], ["H", 0.5, 0.8333, 0.2651], ["H", 0.6667, 0.6667, 0.2651], ["H", 0.6667, 0.1667, 0.2651], ["H", 0.8333, 0.5, 0.2651], ["H", 0.0, 0.8333, 0.2651], ["H", 1.0, 0.3333, 0.2651], ["Ta", 0.1725, 0.3298, 0.73], ["Al", 0.0144, 0.7291, 0.8097], ["Al", 0.9988, 0.3712, 0.7757], ["O", 0.039, 0.3397, 0.9152], ["O", 0.8462, 0.2845, 0.8659], ["Al", 0.8965, 0.2966, 0.6812], ["Ta", 0.5161, 0.1752, 0.9343], ["O", 0.1878, 0.6742, 0.9033], ["Al", 0.4552, 0.1658, 0.7431], ["O", 0.8695, 0.0559, 0.8154], ["O", 0.4827, 0.5398, 0.6557], ["O", 0.7074, 0.9352, 0.7625], ["O", 0.2186, 0.0753, 0.8535], ["O", 0.3525, 0.1645, 0.9587], ["Ta", 0.8019, 0.6785, 0.8639], ["O", 0.1469, 0.2949, 0.9613], ["O", 0.2893, 0.6275, 0.6584], ["O", 0.6356, 0.9518, 0.6987], ["O", 0.7097, 0.8176, 0.657], ["O", 0.4237, 0.9109, 0.8009], ["O", 0.3464, 0.0191, 0.9158], ["Ta", 0.6672, 0.9902, 0.9317], ["O", 0.4449, 0.2689, 0.8088], ["O", 0.168, 0.8955, 0.8054], ["O", 0.0067, 0.0362, 0.6581], ["O", 0.1217, 0.6181, 0.7095], ["O", 0.3164, 0.3338, 0.6942], ["O", 0.8506, 0.1455, 0.9604], ["O", 0.5964, 0.3385, 0.7482], ["O", 0.5943, 0.4463, 0.6953], ["O", 0.1247, 0.0906, 0.9129], ["Al", 0.8339, 0.9841, 0.6734], ["Al", 0.7553, 0.4465, 0.6781], ["O", 0.8336, 0.1406, 0.6593], ["Ta", 0.5082, 0.0248, 0.6951], ["O", 0.6278, 0.6514, 0.8548], ["Al", 0.1921, 0.0187, 0.9412], ["Al", 0.4584, 0.8723, 0.8397], ["O", 0.1396, 0.7834, 0.6561], ["Al", 0.724, 0.2821, 0.7389], ["O", 0.4563, 0.7465, 0.7408], ["Al", 0.3348, 0.8585, 0.9027], ["O", 0.6198, 0.0278, 0.8501], ["O", 0.17, 0.3341, 0.6547], ["O", 0.33, 0.0633, 0.7683], ["Al", 0.5052, 0.6617, 0.8329], ["O", 0.3307, 0.3397, 0.7554], ["Al", 0.6584, 0.52, 0.7307], ["O", 0.6497, 0.6739, 0.7128], ["O", 0.077, 0.6449, 0.8333], ["O", 0.0972, 0.4754, 0.8632], ["Al", 0.0198, 0.3081, 0.8776], ["O", 0.8354, 0.0331, 0.9124], ["O", 0.8847, 0.3895, 0.7532], ["Al", 0.7579, 0.3459, 0.8926], ["Al", 0.0547, 0.5174, 0.9254], ["Al", 0.5943, 0.9434, 0.7887], ["O", 0.2909, 0.5212, 0.7118], ["Al", 0.1669, 0.1825, 0.6743], ["O", 0.8163, 0.4925, 0.8626], ["Al", 0.2105, 0.6623, 0.862], ["O", 0.1497, 0.1588, 0.803], ["O", 0.9411, 0.8617, 0.8732], ["O", 0.933, 0.3537, 0.8129], ["O", 0.5613, 0.515, 0.958], ["O", 0.3209, 0.8601, 0.8636], ["Al", 0.2676, 0.638, 0.7371], ["Al", 0.981, 0.0805, 0.7857], ["Al", 0.4529, 0.2907, 0.6793], ["O", 0.1732, 0.8688, 0.9583], ["O", 0.6868, 0.1293, 0.7955], ["Al", 0.2163, 0.7178, 0.6783], ["O", 0.7461, 0.6259, 0.9053], ["Ta", 0.0097, 0.1612, 0.937], ["O", 0.0267, 0.1687, 0.8651], ["O", 0.5135, 0.0318, 0.6552], ["O", 0.1189, 0.1317, 0.7139], ["Ta", 0.466, 0.4204, 0.7842], ["O", 0.7811, 0.6082, 0.658], ["O", 0.8738, 0.4646, 0.9195], ["O", 0.8279, 0.5543, 0.7167], ["O", 0.6554, 0.8607, 0.96], ["O", 0.0929, 0.5368, 0.9623], ["O", 0.6678, 0.165, 0.9129], ["O", 0.5005, 0.8762, 0.9114], ["O", 0.4284, 0.1509, 0.7042], ["Ta", 0.7838, 0.1481, 0.8301], ["O", 0.9641, 0.6568, 0.7745], ["Ta", 0.6418, 0.8345, 0.7285], ["O", 0.5964, 0.3386, 0.908], ["Al", 0.2867, 0.8922, 0.7789], ["O", 0.8468, 0.9366, 0.7097], ["O", 0.6494, 0.3259, 0.9617], ["Al", 0.0679, 0.0421, 0.8755], ["O", 0.0441, 0.8339, 0.7208], ["O", 0.5779, 0.824, 0.8158], ["O", 0.1681, 0.4795, 0.7586], ["O", 0.032, 0.0188, 0.961], ["O", 0.0268, 0.3081, 0.7047], ["Al", 0.9501, 0.4681, 0.8436], ["Al", 0.6502, 0.6376, 0.6739], ["O", 0.7479, 0.2869, 0.6995], ["Ta", 0.0088, 0.6659, 0.7353], ["O", 0.3086, 0.1752, 0.6552], ["Al", 0.9996, 0.9642, 0.7284], ["O", 0.5761, 0.1002, 0.7386], ["O", 0.3739, 0.6832, 0.8491], ["O", 0.6205, 0.566, 0.7655], ["O", 0.0195, 0.2277, 0.7631], ["O", 0.3514, 0.857, 0.6993], ["O", 0.9112, 0.4366, 0.6585], ["O", 0.8526, 0.6418, 0.9624], ["O", 0.5439, 0.0432, 0.9599], ["O", 0.42, 0.5167, 0.8095], ["Al", 0.3134, 0.4835, 0.6742], ["O", 0.2167, 0.7518, 0.7553], ["Ta", 0.2646, 0.0998, 0.8147], ["Ta", 0.7121, 0.5162, 0.9381], ["O", 0.9721, 0.9492, 0.7652], ["O", 0.6069, 0.3198, 0.655], ["O", 0.862, 0.7008, 0.8247]]}, "structure_after_r2scan": {"lattice_angstrom": [[9.567, 5.524, 0.0], [-9.567, 5.524, 0.0], [0.0, 0.0, 45.451]], "sites_fractional": [["Ga", 0.9862, 0.4906, 0.6193], ["Ga", 0.1609, 0.8255, 0.6184], ["Ga", 0.9991, 0.9994, 0.6174], ["Ga", 0.1619, 0.3297, 0.6148], ["Ga", 0.323, 0.6591, 0.6179], ["Ga", 0.3273, 0.1626, 0.6155], ["Ga", 0.4937, 0.4993, 0.6154], ["Ga", 0.6652, 0.8259, 0.6175], ["Ga", 0.4975, 0.9994, 0.6159], ["Ga", 0.655, 0.3274, 0.6164], ["Ga", 0.8276, 0.6585, 0.6185], ["Ga", 0.8288, 0.1612, 0.6176], ["N", 0.1562, 0.6558, 0.6035], ["N", 0.328, 0.9947, 0.6032], ["N", 0.1612, 0.1624, 0.6017], ["N", 0.3281, 0.4986, 0.602], ["N", 0.4959, 0.8277, 0.6051], ["N", 0.4914, 0.3316, 0.602], ["N", 0.6641, 0.662, 0.6026], ["N", 0.8291, 0.9956, 0.6035], ["N", 0.6656, 0.1653, 0.6028], ["N", 0.8257, 0.4941, 0.603], ["N", 0.9941, 0.829, 0.6048], ["N", 0.9931, 0.329, 0.6037], ["Ga", 0.1648, 0.6647, 0.5607], ["Ga", 0.3322, 0.9989, 0.5602], ["Ga", 0.1659, 0.166, 0.5595], ["Ga", 0.3329, 0.5003, 0.5596], ["Ga", 0.4995, 0.8321, 0.5609], ["Ga", 0.4991, 0.3335, 0.5596], ["Ga", 0.6671, 0.6662, 0.56], ["Ga", 0.8331, 0.9998, 0.5604], ["Ga", 0.6674, 0.1672, 0.5601], ["Ga", 0.833, 0.4997, 0.5605], ["Ga", 0.9991, 0.8326, 0.5611], ["Ga", 0.9987, 0.3335, 0.5605], ["N", 0.0, 0.5, 0.5461], ["N", 0.1667, 0.8333, 0.5461], ["N", 0.0, 0.0, 0.5461], ["N", 0.1667, 0.3333, 0.5461], ["N", 0.3333, 0.6667, 0.5461], ["N", 0.3333, 0.1667, 0.5461], ["N", 0.5, 0.5, 0.5461], ["N", 0.6667, 0.8333, 0.5461], ["N", 0.5, 0.0, 0.5461], ["N", 0.6667, 0.3333, 0.5461], ["N", 0.8333, 0.6667, 0.5461], ["N", 0.8333, 0.1667, 0.5461], ["Ga", 0.0, 0.5, 0.503], ["Ga", 0.1667, 0.8333, 0.503], ["Ga", 0.0, 0.0, 0.503], ["Ga", 0.1667, 0.3333, 0.503], ["Ga", 0.3333, 0.6667, 0.503], ["Ga", 0.3333, 0.1667, 0.503], ["Ga", 0.5, 0.5, 0.503], ["Ga", 0.6667, 0.8333, 0.503], ["Ga", 0.5, 0.0, 0.503], ["Ga", 0.6667, 0.3333, 0.503], ["Ga", 0.8333, 0.6667, 0.503], ["Ga", 0.8333, 0.1667, 0.503], ["N", 0.1667, 0.6667, 0.4889], ["N", 0.3333, 1.0, 0.4889], ["N", 0.1667, 0.1667, 0.4889], ["N", 0.3333, 0.5, 0.4889], ["N", 0.5, 0.8333, 0.4889], ["N", 0.5, 0.3333, 0.4889], ["N", 0.6667, 0.6667, 0.4889], ["N", 0.8333, 1.0, 0.4889], ["N", 0.6667, 0.1667, 0.4889], ["N", 0.8333, 0.5, 0.4889], ["N", 0.0, 0.8333, 0.4889], ["N", 1.0, 0.3333, 0.4889], ["Ga", 0.1667, 0.6667, 0.4459], ["Ga", 0.3333, 1.0, 0.4459], ["Ga", 0.1667, 0.1667, 0.4459], ["Ga", 0.3333, 0.5, 0.4459], ["Ga", 0.5, 0.8333, 0.4459], ["Ga", 0.5, 0.3333, 0.4459], ["Ga", 0.6667, 0.6667, 0.4459], ["Ga", 0.8333, 1.0, 0.4459], ["Ga", 0.6667, 0.1667, 0.4459], ["Ga", 0.8333, 0.5, 0.4459], ["Ga", 0.0, 0.8333, 0.4459], ["Ga", 1.0, 0.3333, 0.4459], ["N", 0.0, 0.5, 0.4318], ["N", 0.1667, 0.8333, 0.4318], ["N", 0.0, 0.0, 0.4318], ["N", 0.1667, 0.3333, 0.4318], ["N", 0.3333, 0.6667, 0.4318], ["N", 0.3333, 0.1667, 0.4318], ["N", 0.5, 0.5, 0.4318], ["N", 0.6667, 0.8333, 0.4318], ["N", 0.5, 0.0, 0.4318], ["N", 0.6667, 0.3333, 0.4318], ["N", 0.8333, 0.6667, 0.4318], ["N", 0.8333, 0.1667, 0.4318], ["Ga", 0.0, 0.5, 0.3887], ["Ga", 0.1667, 0.8333, 0.3887], ["Ga", 0.0, 0.0, 0.3887], ["Ga", 0.1667, 0.3333, 0.3887], ["Ga", 0.3333, 0.6667, 0.3887], ["Ga", 0.3333, 0.1667, 0.3887], ["Ga", 0.5, 0.5, 0.3887], ["Ga", 0.6667, 0.8333, 0.3887], ["Ga", 0.5, 0.0, 0.3887], ["Ga", 0.6667, 0.3333, 0.3887], ["Ga", 0.8333, 0.6667, 0.3887], ["Ga", 0.8333, 0.1667, 0.3887], ["N", 0.1667, 0.6667, 0.3747], ["N", 0.3333, 1.0, 0.3747], ["N", 0.1667, 0.1667, 0.3747], ["N", 0.3333, 0.5, 0.3747], ["N", 0.5, 0.8333, 0.3747], ["N", 0.5, 0.3333, 0.3747], ["N", 0.6667, 0.6667, 0.3747], ["N", 0.8333, 1.0, 0.3747], ["N", 0.6667, 0.1667, 0.3747], ["N", 0.8333, 0.5, 0.3747], ["N", 0.0, 0.8333, 0.3747], ["N", 1.0, 0.3333, 0.3747], ["H", 0.3333, 1.0, 0.3522], ["H", 0.1667, 0.1667, 0.3522], ["H", 0.3333, 0.5, 0.3522], ["H", 0.5, 0.8333, 0.3522], ["H", 0.6667, 0.6667, 0.3522], ["H", 0.6667, 0.1667, 0.3522], ["H", 0.8333, 0.5, 0.3522], ["H", 0.0, 0.8333, 0.3522], ["H", 1.0, 0.3333, 0.3522], ["Ga", 0.0118, 0.5078, 0.9979], ["Ga", 0.1703, 0.8419, 0.9969], ["Ga", 0.0065, 0.0037, 0.0011], ["Ga", 0.1696, 0.3348, 0.0006], ["Ga", 0.3316, 0.6691, 0.0047], ["Ga", 0.34, 0.1732, 1.0], ["Ga", 0.5127, 0.5064, 0.9973], ["Ga", 0.6722, 0.8393, 0.9993], ["Ga", 0.506, 0.0073, 0.0001], ["Ga", 0.6718, 0.3363, 0.0019], ["Ga", 0.842, 0.6709, 0.0015], ["Ga", 0.8407, 0.1707, 0.0011], ["N", 0.1713, 0.678, 0.0147], ["N", 0.3399, 0.0059, 0.0137], ["N", 0.1743, 0.1709, 0.015], ["N", 0.3415, 0.5048, 0.012], ["N", 0.5018, 0.8369, 0.0134], ["N", 0.5048, 0.3396, 0.0143], ["N", 0.6729, 0.6733, 0.0135], ["N", 0.8384, 0.0025, 0.0147], ["N", 0.6736, 0.1701, 0.0147], ["N", 0.8416, 0.5013, 0.0142], ["N", 0.0055, 0.8377, 0.0146], ["N", 0.0058, 0.3392, 0.0144], ["Ga", 0.1656, 0.6686, 0.0573], ["Ga", 0.3335, 0.0002, 0.0564], ["Ga", 0.1678, 0.1668, 0.0573], ["Ga", 0.3348, 0.4994, 0.0568], ["Ga", 0.5012, 0.835, 0.0572], ["Ga", 0.4998, 0.3339, 0.057], ["Ga", 0.6674, 0.6675, 0.0566], ["Ga", 0.8343, 0.0002, 0.0572], ["Ga", 0.6677, 0.1672, 0.0574], ["Ga", 0.8351, 0.5, 0.0569], ["Ga", 0.0013, 0.8342, 0.057], ["Ga", 0.0004, 0.3345, 0.0569], ["N", 0.0, 0.5, 0.0712], ["N", 0.1667, 0.8333, 0.0712], ["N", 0.0, 0.0, 0.0712], ["N", 0.1667, 0.3333, 0.0712], ["N", 0.3333, 0.6667, 0.0712], ["N", 0.3333, 0.1667, 0.0712], ["N", 0.5, 0.5, 0.0712], ["N", 0.6667, 0.8333, 0.0712], ["N", 0.5, 0.0, 0.0712], ["N", 0.6667, 0.3333, 0.0712], ["N", 0.8333, 0.6667, 0.0712], ["N", 0.8333, 0.1667, 0.0712], ["Ga", 0.0, 0.5, 0.1143], ["Ga", 0.1667, 0.8333, 0.1143], ["Ga", 0.0, 0.0, 0.1143], ["Ga", 0.1667, 0.3333, 0.1143], ["Ga", 0.3333, 0.6667, 0.1143], ["Ga", 0.3333, 0.1667, 0.1143], ["Ga", 0.5, 0.5, 0.1143], ["Ga", 0.6667, 0.8333, 0.1143], ["Ga", 0.5, 0.0, 0.1143], ["Ga", 0.6667, 0.3333, 0.1143], ["Ga", 0.8333, 0.6667, 0.1143], ["Ga", 0.8333, 0.1667, 0.1143], ["N", 0.1667, 0.6667, 0.1284], ["N", 0.3333, 1.0, 0.1284], ["N", 0.1667, 0.1667, 0.1284], ["N", 0.3333, 0.5, 0.1284], ["N", 0.5, 0.8333, 0.1284], ["N", 0.5, 0.3333, 0.1284], ["N", 0.6667, 0.6667, 0.1284], ["N", 0.8333, 1.0, 0.1284], ["N", 0.6667, 0.1667, 0.1284], ["N", 0.8333, 0.5, 0.1284], ["N", 0.0, 0.8333, 0.1284], ["N", 1.0, 0.3333, 0.1284], ["Ga", 0.1667, 0.6667, 0.1714], ["Ga", 0.3333, 1.0, 0.1714], ["Ga", 0.1667, 0.1667, 0.1714], ["Ga", 0.3333, 0.5, 0.1714], ["Ga", 0.5, 0.8333, 0.1714], ["Ga", 0.5, 0.3333, 0.1714], ["Ga", 0.6667, 0.6667, 0.1714], ["Ga", 0.8333, 1.0, 0.1714], ["Ga", 0.6667, 0.1667, 0.1714], ["Ga", 0.8333, 0.5, 0.1714], ["Ga", 0.0, 0.8333, 0.1714], ["Ga", 1.0, 0.3333, 0.1714], ["N", 0.0, 0.5, 0.1855], ["N", 0.1667, 0.8333, 0.1855], ["N", 0.0, 0.0, 0.1855], ["N", 0.1667, 0.3333, 0.1855], ["N", 0.3333, 0.6667, 0.1855], ["N", 0.3333, 0.1667, 0.1855], ["N", 0.5, 0.5, 0.1855], ["N", 0.6667, 0.8333, 0.1855], ["N", 0.5, 0.0, 0.1855], ["N", 0.6667, 0.3333, 0.1855], ["N", 0.8333, 0.6667, 0.1855], ["N", 0.8333, 0.1667, 0.1855], ["Ga", 0.0, 0.5, 0.2286], ["Ga", 0.1667, 0.8333, 0.2286], ["Ga", 0.0, 0.0, 0.2286], ["Ga", 0.1667, 0.3333, 0.2286], ["Ga", 0.3333, 0.6667, 0.2286], ["Ga", 0.3333, 0.1667, 0.2286], ["Ga", 0.5, 0.5, 0.2286], ["Ga", 0.6667, 0.8333, 0.2286], ["Ga", 0.5, 0.0, 0.2286], ["Ga", 0.6667, 0.3333, 0.2286], ["Ga", 0.8333, 0.6667, 0.2286], ["Ga", 0.8333, 0.1667, 0.2286], ["N", 0.1667, 0.6667, 0.2427], ["N", 0.3333, 1.0, 0.2427], ["N", 0.1667, 0.1667, 0.2427], ["N", 0.3333, 0.5, 0.2427], ["N", 0.5, 0.8333, 0.2427], ["N", 0.5, 0.3333, 0.2427], ["N", 0.6667, 0.6667, 0.2427], ["N", 0.8333, 1.0, 0.2427], ["N", 0.6667, 0.1667, 0.2427], ["N", 0.8333, 0.5, 0.2427], ["N", 0.0, 0.8333, 0.2427], ["N", 1.0, 0.3333, 0.2427], ["H", 0.3333, 1.0, 0.2651], ["H", 0.1667, 0.1667, 0.2651], ["H", 0.3333, 0.5, 0.2651], ["H", 0.5, 0.8333, 0.2651], ["H", 0.6667, 0.6667, 0.2651], ["H", 0.6667, 0.1667, 0.2651], ["H", 0.8333, 0.5, 0.2651], ["H", 0.0, 0.8333, 0.2651], ["H", 1.0, 0.3333, 0.2651], ["Ta", 0.1795, 0.3286, 0.7301], ["Al", 0.0227, 0.734, 0.8097], ["Al", 0.0062, 0.3672, 0.7764], ["O", 0.0409, 0.3446, 0.9158], ["O", 0.848, 0.2903, 0.8664], ["Al", 0.9039, 0.2989, 0.6814], ["Ta", 0.5157, 0.1805, 0.934], ["O", 0.1889, 0.6817, 0.9032], ["Al", 0.463, 0.1676, 0.7435], ["O", 0.8777, 0.0428, 0.8147], ["O", 0.4878, 0.5402, 0.6562], ["O", 0.7168, 0.9389, 0.7628], ["O", 0.2094, 0.0787, 0.8537], ["O", 0.3513, 0.169, 0.9585], ["Ta", 0.8015, 0.6793, 0.8631], ["O", 0.1492, 0.3, 0.9615], ["O", 0.2951, 0.6289, 0.659], ["O", 0.6453, 0.9561, 0.6993], ["O", 0.7133, 0.8185, 0.6573], ["O", 0.4385, 0.9201, 0.8018], ["O", 0.3453, 0.0248, 0.9153], ["Ta", 0.6668, 0.9946, 0.932], ["O", 0.4505, 0.269, 0.81], ["O", 0.1792, 0.8973, 0.8062], ["O", 0.011, 0.0373, 0.6581], ["O", 0.1331, 0.6206, 0.7102], ["O", 0.3214, 0.3337, 0.6945], ["O", 0.8512, 0.1513, 0.9608], ["O", 0.604, 0.3404, 0.749], ["O", 0.6007, 0.448, 0.6959], ["O", 0.1205, 0.0969, 0.9119], ["Al", 0.838, 0.9855, 0.6736], ["Al", 0.7619, 0.4484, 0.6786], ["O", 0.8388, 0.1423, 0.6594], ["Ta", 0.5169, 0.0281, 0.6954], ["O", 0.6236, 0.6393, 0.8532], ["Al", 0.1916, 0.0243, 0.9405], ["Al", 0.4697, 0.8732, 0.8402], ["O", 0.1527, 0.7914, 0.6568], ["Al", 0.7329, 0.2862, 0.7392], ["O", 0.4652, 0.7473, 0.7404], ["Al", 0.3359, 0.8644, 0.9024], ["O", 0.6373, 0.0205, 0.8515], ["O", 0.1769, 0.335, 0.6549], ["O", 0.3383, 0.0634, 0.7684], ["Al", 0.5023, 0.655, 0.8318], ["O", 0.3383, 0.3369, 0.755], ["Al", 0.6656, 0.5226, 0.7313], ["O", 0.6591, 0.6761, 0.7133], ["O", 0.0817, 0.647, 0.8334], ["O", 0.1006, 0.4804, 0.8643], ["Al", 0.0187, 0.3142, 0.8785], ["O", 0.836, 0.0394, 0.9129], ["O", 0.8922, 0.3894, 0.7546], ["Al", 0.7589, 0.3511, 0.8924], ["Al", 0.0561, 0.5252, 0.9252], ["Al", 0.609, 0.948, 0.7901], ["O", 0.2978, 0.5205, 0.7123], ["Al", 0.1723, 0.1821, 0.6745], ["O", 0.8206, 0.498, 0.8623], ["Al", 0.2151, 0.6668, 0.8618], ["O", 0.1574, 0.1559, 0.8013], ["O", 0.9324, 0.8654, 0.8736], ["O", 0.9476, 0.3524, 0.8141], ["O", 0.562, 0.5191, 0.958], ["O", 0.3302, 0.8652, 0.8632], ["Al", 0.276, 0.6368, 0.738], ["Al", 0.987, 0.0742, 0.7846], ["Al", 0.4593, 0.2922, 0.6797], ["O", 0.1736, 0.8753, 0.9582], ["O", 0.7063, 0.1306, 0.7984], ["Al", 0.2256, 0.7222, 0.6791], ["O", 0.7456, 0.6297, 0.905], ["Ta", 0.0096, 0.1667, 0.9377], ["O", 0.0057, 0.1672, 0.8635], ["O", 0.5198, 0.032, 0.6555], ["O", 0.126, 0.1299, 0.7137], ["Ta", 0.472, 0.418, 0.7842], ["O", 0.7865, 0.6101, 0.6583], ["O", 0.8742, 0.4691, 0.9194], ["O", 0.8349, 0.5536, 0.7172], ["O", 0.6565, 0.8665, 0.9603], ["O", 0.0926, 0.5423, 0.9622], ["O", 0.6687, 0.1701, 0.9134], ["O", 0.4996, 0.8801, 0.912], ["O", 0.437, 0.1539, 0.7046], ["Ta", 0.8047, 0.1428, 0.8325], ["O", 0.9716, 0.6616, 0.7746], ["Ta", 0.6516, 0.8376, 0.729], ["O", 0.5968, 0.3425, 0.9075], ["Al", 0.299, 0.8947, 0.7796], ["O", 0.8547, 0.9372, 0.7095], ["O", 0.6486, 0.3306, 0.9614], ["Al", 0.0567, 0.0447, 0.8747], ["O", 0.0523, 0.8312, 0.72], ["O", 0.5809, 0.8181, 0.8155], ["O", 0.1752, 0.4764, 0.759], ["O", 0.0327, 0.0238, 0.9609], ["O", 0.0329, 0.3079, 0.7048], ["Al", 0.954, 0.4695, 0.8434], ["Al", 0.6556, 0.6385, 0.6745], ["O", 0.7567, 0.2908, 0.7], ["Ta", 0.0172, 0.6655, 0.7358], ["O", 0.3149, 0.1767, 0.6555], ["Al", 0.0076, 0.9614, 0.7276], ["O", 0.5863, 0.1044, 0.739], ["O", 0.377, 0.6826, 0.8492], ["O", 0.627, 0.5672, 0.7662], ["O", 0.0259, 0.2243, 0.7628], ["O", 0.3606, 0.8606, 0.7002], ["O", 0.9175, 0.4391, 0.6588], ["O", 0.8531, 0.6464, 0.9622], ["O", 0.544, 0.0488, 0.9597], ["O", 0.4163, 0.511, 0.8083], ["Al", 0.3187, 0.484, 0.6746], ["O", 0.2252, 0.7498, 0.7568], ["Ta", 0.2703, 0.0997, 0.8156], ["Ta", 0.7128, 0.5218, 0.9379], ["O", 0.978, 0.9429, 0.7642], ["O", 0.6134, 0.322, 0.6554], ["O", 0.872, 0.7106, 0.8248]]}, "definitions": "The barrier for holes is the channel's valence edge less the insulator's, and that for electrons is the insulator's conduction edge less the channel's. By our own rule, the glass's valence edge passes over one filled level for every 20 anions, which in oxides usually puts it 0.2 to 0.7 eV under the highest, and with nitrogen can put it further. Its conduction edge passes over up to as many empty levels that are spread over fewer than ten atoms.", "run_times": ["r²SCAN and HSE06 on the channel's crystal (4 atoms): 11 s on 16 vCPUs (Intel Xeon).", "melt, quench and vibrations of the glass with PET-MAD, 6 runs (112 atoms): 2,034 to 2,178 s each on 4 vCPUs (AMD EPYC).", "r²SCAN relaxation of the glass in the DFT code, 6 runs (112 atoms): 104 to 454 s each on 16 vCPUs (AMD EPYC, Intel Xeon).", "levels of the glass in the DFT code, once with HSE06 and twice with dielectric-dependent PBE0, 6 runs (112 atoms): 170 to 621 s each on 16 vCPUs (AMD EPYC, Intel Xeon).", "melt and quench of the insulator on the channel with PET-MAD, 10 runs (289 atoms): 720 to 1,688 s each on 16 vCPUs (AMD EPYC, Intel Xeon).", "r²SCAN relaxation of the stack in the DFT code, 10 runs (379 atoms): 298 to 665 s each on 16 vCPUs (AMD EPYC, Intel Xeon)."]}